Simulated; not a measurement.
{"step": "CH3C(C)C* → CH2C(C)C* + H*", "face": "Ru(10-15)", "about": "Part of a network of reactions for the thermal atomic layer deposition of Ru on itself. The slab was cut from the crystal at rev-vdW-DF2's lattice (a = 2.711, c = 4.276 Å), and is 7.2 Å thick, with its lowest 50% of atoms held. It has narrow (0001) terraces, between steps of both close-packed sorts. In rev-vdW-DF2's tests of this slab with Cl, CO and an adatom, a finer k-mesh than the energies' moved an energy of adsorption by up to 0.01 eV (0.6%), a wider cell (where the site was the same) by 0.01 eV (0.6%), and more held layers by 0.13 eV (7.0%), where the percentages are of those energies' mean size.", "method": "Plane-wave PAW DFT in our DFT code. rev-vdW-DF2 made the structures and vibrations, from starts that learned potentials proposed, and r²SCAN+rVV10, optB88-vdW and RPBE are single points on those structures. optB88-vdW is close kin to rev-vdW-DF2, so their agreement shows little, and RPBE has no dispersion, so it binds large fragments too weakly. A star marks what is adsorbed. Each fragment is alone in its cell on a clean face, where a film that grows is crowded and rough. Energies are electronic, with no zero-point energy unless they say so. The slab is Ru80, with its lowest 40 atoms held, in a cell of 1.35 nm² by 22.5 Å, with a dipole correction. Its k-mesh is 2×2 shifted for structures and 3×3 for energies, which are extrapolated from a Gaussian smearing of 0.2 eV. Each energy had a search for lower electronic states. rev-vdW-DF2's also tested for a magnet, and the other methods have spin only where it found one. Wavenumbers are with the slab held still, so by the reduced mass the stretch of a bond to one of its atoms is too low, by up to about half where that atom is much the lighter. Reactants and products are each at their lowest found, and apart, from runs that aren't among those timed here. Atoms count as bonded within 1.22 times the sum of their covalent radii plus 0.1 Å, and hollows of different stacking aren't told apart.", "search": "The learned potential PET-MAD began 18 scans and 40 guesses with the bonds half made, and refined the lowest, which it also tried at 24 other places. Another learned potential climbed from 32 copies of the lowest tops. DFT tried 2 of the lowest paths, and a lower one may exist. Moves between sites and conformers are taken to be faster than the step. One calculator jumped between all these structures, which is the likely cause of any warning on its trajectory's energy.", "known_errors": ["Against 15 barriers of small molecules on Ru, Rh, Ir and NiAl, derived from measurements (three are those of functionals that match molecular beams, one of them RPBE), the mean absolute error was 0.41 eV (46% of the mean size) in rev-vdW-DF2, 0.50 (55%) in r²SCAN+rVV10, 0.35 (39%) in optB88-vdW and 0.16 (18%) in RPBE. On average rev-vdW-DF2 put the 7 from the gas 0.56 eV (77%) too low, the 5 splittings on the surface 0.29 eV (31%) too low and the 3 recombinations 0.28 eV (22%) too high. In rev-vdW-DF2, 29 differences between them of over 0.2 eV (0.87 on average) were 58% off, and 86% had the right sign. So rev-vdW-DF2 missed our pass mark (0.2 eV and 25%, with differences under 50% off and 85% right in sign). RPBE met it. Trends between faces are barely tested. No measured case had a halogen, a precursor or a large ligand, or was on Mo or a silicide.", "A random 162 steps were searched again on PET-MAD alone, about three times as hard and from another seed. In rev-vdW-DF2 its top was over 0.1 eV lower (about 14% of a typical barrier) in 24, and that much higher in 11. Only 10 of the lower ones were converged saddles that lead to the products, and those were at most 0.5 eV lower.", "As a test of the program alone, VASP made r²SCAN+rVV10 single points on the same structures for 1099 steps of smaller fragments without spin. Its barriers differed from our DFT code's by a mean 0.004 eV (0.6% of their mean size), and by at most 0.03."], "outcome": "The top is a saddle that was converged on DFT's forces, with a negative curvature along its mode. DFT relaxations from its two sides gave the structures before and after it. Those could stop at 0.05 eV/Å, so either may be a shelf and no true minimum.", "top_above_the_reactants_eV": {"rev-vdW-DF2": 0.53, "r²SCAN+rVV10": 0.52, "optB88-vdW": 0.68, "RPBE": 0.73, "range": "0.21 eV, 34% of their mean size (0.16 eV without RPBE)"}, "reaction_energy_eV": {"rev-vdW-DF2": -0.17, "r²SCAN+rVV10": -0.25, "optB88-vdW": -0.05, "RPBE": 0.03, "range": "0.28 eV, 224% of their mean size (0.20 eV without RPBE)", "signs": "too near zero to tell"}, "rates": {"about": "By transition-state theory, at kT/h over the highest in free energy of the top and the two sides, with no tunnelling, diffusion or count of equivalent paths. Where two fragments meet, a constant is per site, and is to be multiplied by both coverages. The adsorbate's atoms vibrate harmonically on a rigid slab, with imaginary modes and those under 50 cm⁻¹ raised to that, which understates the entropy of what is loosely bound.", "°C": [200, 300, 400], "forward": {"rev-vdW-DF2_zero_point_change_to_the_top_eV": -0.16, "rev-vdW-DF2_prefactor_over_the_top_at_300_°C_per_s": "2.0e+12", "log10_rate_constant_per_s": {"rev-vdW-DF2": [8.3, 9.0, 9.6], "r²SCAN+rVV10": [8.4, 9.1, 9.6], "optB88-vdW": [6.8, 7.8, 8.5], "RPBE": [6.2, 7.3, 8.1], "range": [2.2, 1.8, 1.5], "range_without_RPBE": [1.6, 1.3, 1.1]}}, "backward": {"rev-vdW-DF2_zero_point_change_to_the_top_eV": -0.01, "rev-vdW-DF2_prefactor_over_the_top_at_300_°C_per_s": "7.3e+12", "log10_rate_constant_per_s": {"rev-vdW-DF2": [5.4, 6.8, 7.7], "r²SCAN+rVV10": [4.7, 6.1, 7.2], "optB88-vdW": [5.2, 6.5, 7.5], "RPBE": [5.5, 6.8, 7.7], "range": [0.8, 0.7, 0.5], "range_without_RPBE": [0.7, 0.7, 0.5]}}}, "in_rev-vdW-DF2": {"apart": {"CH3C(C)C*": "C to 2 Ru; C to 3 Ru", "CH2C(C)C*": "C to 4 Ru; C to 2 Ru; C to 3 Ru; C to 1 Ru", "H*": "H to 2 Ru"}, "along_the_path": {"before": {"eV_against_the_top_on_the_structures_mesh": -0.27, "parting_C4–H6_Å": 1.1, "bonded": "C to 3 Ru; C to 4 Ru"}, "top": {"eV_against_the_top_on_the_structures_mesh": 0.0, "parting_C4–H6_Å": 1.48, "bonded": "C to 3 Ru; C to 2 Ru; C to 4 Ru; C to 1 Ru; H to 1 Ru"}, "after": {"eV_against_the_top_on_the_structures_mesh": -0.6, "parting_C4–H6_Å": 2.75, "bonded": "C to 3 Ru; C to 2 Ru; C to 4 Ru; C to 1 Ru; H to 3 Ru"}}, "at_the_top": {"bonds_to_the_slab_Å": {"C1–Ru(s)": [2.0, 2.02, 2.16], "C2–Ru(s)": [2.41, 2.41], "C3–Ru(s)": [1.98, 2.06, 2.35, 2.48], "C4–Ru(s)": [2.29], "H6–Ru(s)": [1.78]}, "own_bonds_Å": {"C1–C2": 1.45, "C2–C3": 1.45, "C2–C4": 1.47, "C4–H5": 1.1, "C4–H7": 1.09}, "bader_charge_e": -1.1, "bader_charges_e": {"C1": -0.5, "C2": -0.04, "C3": -0.49, "C4": -0.12, "H5": 0.07, "H6": -0.08, "H7": 0.07}, "work_function_eV": {"clean": 4.87, "with_it": 4.63}, "d_band_centre_of_the_bonded_atoms_when_clean_eV": -1.46, "largest_move_of_a_slab_atom_Å": 0.13, "wavenumbers_cm-1": "771i 188 245 289 346 391 407 425 533 600 609 843 925 1016 1086 1209 1247 1389 1503 2995 3070", "structure_Å": "C1 0.00 0.00 0.32; C2 1.31 -0.28 0.86; C3 1.99 -1.39 0.22; C4 2.07 0.57 1.79; H5 1.47 1.38 2.24; H6 2.92 1.63 1.20; H7 2.68 0.04 2.53; Ru(s) 1.15 0.18 -1.50; Ru(s) -1.02 -1.41 -0.67; Ru(s) -1.23 1.29 -0.63; Ru(s) 3.42 0.46 -0.05; Ru(s) 1.43 -2.53 -1.40; Ru(s) 3.71 -2.31 -0.11"}}, "run_times": ["a search for a fragment's poses with the learned potential PET-MAD (87 atoms): 552 s on 16 vCPUs (AMD EPYC).", "a search for a step's saddles with the learned potential PET-MAD (87 atoms): 1,001 s on 16 vCPUs (AMD EPYC).", "rev-vdW-DF2 search for a saddle and its ends in our DFT code, with the learned potential PET-MAD choosing the steps (87 atoms): 882 s on 16 vCPUs (AMD EPYC).", "rev-vdW-DF2 relaxation of a slab in our DFT code (80 atoms): 45 s on 16 vCPUs (AMD EPYC).", "rev-vdW-DF2 single point on a slab in our DFT code, with a search for lower electronic states, 3 runs (80 to 87 atoms): 29 to 465 s each on 16 vCPUs (AMD EPYC).", "r²SCAN+rVV10 single point on a slab in our DFT code, with a search for lower electronic states, 2 runs (80 to 87 atoms): 156 to 273 s each on 16 vCPUs (AMD EPYC, Intel Xeon).", "optB88-vdW single point on a slab in our DFT code, with a search for lower electronic states, 2 runs (80 to 87 atoms): 54 to 81 s each on 16 vCPUs (AMD EPYC).", "RPBE single point on a slab in our DFT code, with a search for lower electronic states, 2 runs (80 to 87 atoms): 37 to 47 s each on 16 vCPUs (AMD EPYC).", "searches for saddles and their ends with a learned potential, and not DFT (87 atoms): 27 s on one shared H100.", "rev-vdW-DF2 force constants of an adsorbate by finite differences in our DFT code, 2 runs (87 atoms): 381 to 615 s each on 16 vCPUs (AMD EPYC, Intel Xeon)."]}